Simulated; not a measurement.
{"formula": "CaYNi4Sn2", "space_group": "P-6m2", "property": "Mössbauer parameters", "of": {"nucleus": "119Sn"}, "method": {"name": "r²SCAN", "program": "dft", "known_error": "In our tests its isomer shifts missed 27 measured ones by 0.12 mm/s on average, and its splittings were typically a quarter off, and too large for tin(II)."}, "notes": ["The parameters are for atoms at rest. Velocities are for the γ ray of 23.87 keV. The splitting has the sign of eQVzz, for the excited level's tabulated quadrupole moment Q of −132 mb (Stone, IAEA, INDC(NDS)-0833, 2021).", "The isomer shift is against CaSnO₃ or SnO₂, from the density at the nucleus by a straight line that is fitted to the measured shifts of 27 sites. How well it ranks similar crystals hasn't been tested.", "Spin–orbit coupling is left out, which can move the gradients at and beside Sn. In our tests it moved some heavy elements' by next to nothing, and Bi's in Bi₂Se₃ by over half."], "values": {"sites": {"Sn": {"isomer_shift_mm_per_s": 1.51, "quadrupole_splitting_mm_per_s": -1.63, "Vzz_1e21_V_per_m2": 19.7, "asymmetry": 0, "Vzz_axis": "along c"}}}, "structure": {"cell": {"a": 4.314, "c": 9.216}, "sites": [["Ca", "1a", 0, 0, 0], ["Y", "1d", "1/3", "2/3", 0.5], ["Ni", "2g", 0, 0, 0.3181], ["Ni", "2h", "1/3", "2/3", 0.2071], ["Sn", "2i", "2/3", "1/3", 0.2515]], "relaxed_in": "r²SCAN", "starting_structure": "a calculated one from the Open Quantum Materials Database"}, "ground_state": {"method": "r²SCAN", "program": "dft", "energy_above_hull_meV_per_atom": 68, "magnetic_order": "none"}, "notes_on_the_results": {"notes": ["By Löwdin's projections, Sn's valence shell holds 1.39 s and 3.31 p electrons, of which the p orbital along the axis of Vzz holds 1.04 electrons, and the two across it 1.14 each on average. These counts move charge from anions to cations, so they compare only between sites with like neighbours, and to about 0.03 electron. In our tests an imbalance of under 0.2 electron followed the gradient poorly. In a few test crystals an s electron was worth about +3.6 mm/s of shift, and a p electron −0.4."]}, "run_times": {"this_property": ["r²SCAN single point with electric field gradients (8 atoms, 3,249 k-points): 23 s on 16 vCPUs (AMD EPYC).", "r²SCAN single point with electric field gradients (8 atoms, 1,575 k-points): 50 s on 4 vCPUs (AMD EPYC).", "r²SCAN single point (8 atoms, 864 k-points): 39 s on 4 vCPUs (AMD EPYC).", "Together these used 12 vCPU-minutes."]}}